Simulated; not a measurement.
{"molecule": "HfF(OH)3", "what": "How fluorotrihydroxohafnium ionises, takes up an electron and breaks into ions, in the gas", "formula": "H3FHfO3", "ligands": {"OH": "hydroxo"}, "about": "Each species is calculated as one molecule in vacuum, in its lowest form found. Molecules are chosen to fill series, and some have never been made.", "series": ["The ions of MF(OH)3, in the gas", "The ions of Hf(OH)3X, in the gas", "The ions of HfFX3, in the gas", "The ions of HfF₄₋ₙ(OH)ₙ, in the gas", "The ions of HfF(OH)ₙ, in the gas", "Ions by the loss of F from MF(OH)3, in the gas", "Ions by the loss of X from Hf(OH)3X, in the gas", "Ions by the loss of F from HfFX3, in the gas", "Ions by the loss of F from HfF₄₋ₙ(OH)ₙ, in the gas", "Ions by the loss of F from HfF(OH)ₙ, in the gas", "Ions by the loss of OH from MF(OH)3, in the gas", "Ions by the loss of OH from Hf(OH)3X, in the gas", "Ions by the loss of X from HfFX3, in the gas", "Ions by the loss of OH from HfF₄₋ₙ(OH)ₙ, in the gas", "Ions by the loss of OH from HfF(OH)ₙ, in the gas"], "method": {"program": "PySCF 2.15.1, with density fitting. Our own code converges most of its orbitals, by direct minimisation, moves the atoms, and does some of its sums in a faster order.", "structures": "Relaxed in ωB97X-D3(BJ) and def2-TZVP (def2-SVP on C and H past 12 atoms), with core potentials beyond Kr, and with diffuse s and p functions for an anion. Differences of its forces gave the harmonic vibrations. Hirshfeld's charges and spins rest on spherical, spin-restricted Hartree–Fock atoms in their ground configurations, with fractional fillings.", "search": "A neutral's shapes, conformers and spins were searched with the learned potential OrbMol-v2, and then with DFT. Each ion was relaxed in its likely spins, first in def2-SVP, from the neutral's structure, from forms that the potential proposed and, with up to 8 atoms, from stretched and bent ones. It's the lowest form that any start reached, even if its bonds changed. Other isomers weren't searched for, and may lie lower.", "energies": "Differences of single points on those structures, with all electrons and scalar relativity (X2C), in x2c-TZVPPall with diffuse s, p and d functions (on H, x2c-TZVPall with a diffuse s). Each electronic state is the lowest found in ωB97X-D3(BJ), and the other methods start from it. Open shells are unrestricted, and so is a singlet where that was found to lower it. The main method is ωB97M-V, whose VV10 term is added after convergence, and B2GP-PLYP is a double hybrid. Each species has the spin that is lowest in ωB97M-V, unless all three other functionals put another lower. PBE0, and r²SCAN more so, tend to spread a hole or an extra electron too widely, which makes such ions too stable. An anion counts only if it holds its electron, in ωB97M-V and at its own structure, since the energy of one that doesn't depends on the basis.", "CCSD(T)": "On BHandHLYP's determinant of the same state, in x2c-QZVPPall with diffuse s to f functions (on H, x2c-TZVPPall with diffuse s and p). The empty orbitals are cut to the natural ones with fillings over about 10⁻⁴, and MP2 adds the rest. The valence is correlated, with the outer core of groups 1 to 12 and the filled d shell of groups 13 and 14. It isn't extrapolated to a complete basis.", "shared_terms": "Every method's value includes the same spin–orbit shift, from two-component X2C with Boettger's screening, in a split-valence basis, with 30% exact and 70% non-collinear Slater exchange, whose spin part is scaled where a transition metal's spin would otherwise change. In tests that scaling itself lowered a state by up to 0.14 eV (2% of an ionisation energy), and which states had it isn't recorded. The shift can also miss much of a degenerate level's lowering, which matters most in small radicals of heavy metals. Adiabatic values and thresholds are for 0 K, with the same unscaled zero-point energies. Vertical ones have none. An affinity is positive where the anion lies below the neutral.", "neutrals_whose_search_was_refined_in_PBE0-D3(BJ)_in_dft": ["HfF(OH)3", "Hf(OH)3", "HfF(OH)2", "OH"]}, "checks_against_measurements": ["On 24 measured vertical ionisation energies of transition metals' compounds (d⁰ and d¹⁰ halides and oxides, metallocenes and two carbonyls), ωB97M-V is off by a mean of 0.22 eV (2.3%), which passes the limit of 5% that was set beforehand, as do its trends. It had no case like this one, so this counts as unchecked.", "On 23 measured adiabatic ionisation energies of transition metals' compounds (small oxides, carbonyls, Cp compounds and three monofluorides), ωB97M-V is off by a mean of 0.22 eV (2.9%), which passes the limit of 5% that was set beforehand, as do its trends. It had no case like this one, so this counts as unchecked.", "On 16 measured thresholds of dissociative ionisation (of halomethanes, three hydrides and three carbonyls), ωB97M-V is off by a mean of 0.25 eV (2.1%), which passes the limit of 3% that was set beforehand, as do its trends. It had no case like this one, so this counts as unchecked.", "Vertical affinities and the other thresholds have no check of their own."], "check_of_the_search": "120 of these molecules, of up to 25 atoms, were drawn at random and calculated again from other starts, with twice the search. Of 63 main-group ones, 59 kept their ionisation energies and adiabatic affinity within 0.05 eV (about 0.5% of an ionisation energy), and in 1 a value changed by over 0.2 eV or only one search found the ion. Of 57 with a transition metal, 54 kept their ionisation energies and adiabatic affinity within 0.05 eV (about 0.5% of an ionisation energy), and in none a value changed by over 0.2 eV or only one search found the ion.", "check_in_a_second_code": "Psi4 1.11 repeated ωB97M-V's single points for 56 small molecules drawn at random, from its own first guess and with no search for the electronic state. Of 99 adiabatic ionisation energies and affinities, 88 agree within 0.02 eV (about 0.2% of an ionisation energy, or 1% of an affinity), and 9 differ by over 0.1 eV. In 8 of those Psi4's total energies are the higher, as they would be if it stopped in a higher state. The median difference is 0.3 meV. ", "ionisation": {"vertical_ionisation_energy": {"eV": {"ωB97M-V": 11.53, "PBE0-D3(BJ)": 11.03, "r²SCAN-D4": 10.64, "B2GP-PLYP-D3(BJ)": 11.44, "CCSD(T)": 11.7}, "agreement": "They agree on its sign, and span 1.06 eV (9% of ωB97M-V's).", "of_which_eV": {"spin–orbit": 0.0}}, "adiabatic_ionisation_energy": {"eV": {"ωB97M-V": 10.94, "PBE0-D3(BJ)": 10.7, "r²SCAN-D4": 10.56, "B2GP-PLYP-D3(BJ)": 11.01, "CCSD(T)": 11.11}, "agreement": "They agree on its sign, and span 0.55 eV (5% of ωB97M-V's).", "of_which_eV": {"zero-point": 0.04, "spin–orbit": 0.03}}, "the_ion's_relaxation_from_the_neutral's_structure_in_ωB97M-V_eV": -0.66, "the_orbital_that_is_emptied_in_ωB97M-V": {"percent_on": {"O 2p": 99}, "rms_radius_Å": 2.0, "without_that_electron_it_is_a": "doublet"}}, "attachment": {"notes": ["At the neutral's structure, HfF(OH)3⁻ isn't bound in these calculations, so no vertical affinity is given.", "The lowest form found of HfF(OH)3⁻ doesn't hold its electron in ωB97M-V.", "With its dipole of 3.0 D in ωB97M-V, the neutral may hold an electron very weakly at its own structure, farther out than these bases reach."]}, "breaking": {"a_threshold_is": "The least energy that an electron has to bring, for two parts at rest in their lowest forms. An ion can appear later than that, since no barrier or rate of breaking is calculated, and attachment happens only at the molecule's resonances, which aren't calculated either. A negative threshold means that the step gives out energy. To break a bond into neutrals or an ion pair, an electron usually has to excite the molecule first, which can take several eV more than the energy given. Only the breaks that are listed were calculated, and another, such as one within a ligand or the loss of H2 or HX, may need less.", "breaks": [{"parts": [{"species": "Hf(OH)3", "name": "trihydroxohafnium", "spins": {"Hf(OH)3": "doublet", "Hf(OH)3⁺": "singlet", "Hf(OH)3⁻": "singlet"}, "in_ωB97M-V_eV": {"adiabatic ionisation energy": 6.38, "adiabatic electron affinity": 0.44}}, {"species": "F", "name": "fluorine atom", "spins": {"F": "doublet", "F⁺": "triplet", "F⁻": "singlet"}, "in_ωB97M-V_eV": {"adiabatic ionisation energy": 17.43, "adiabatic electron affinity": 3.34}}], "thresholds": [{"bond dissociation energy at 0 K": "HfF(OH)3 → Hf(OH)3 + F", "eV": {"ωB97M-V": 6.95, "PBE0-D3(BJ)": 6.76, "r²SCAN-D4": 6.88, "B2GP-PLYP-D3(BJ)": 6.92, "CCSD(T)": 6.93}, "agreement": "They agree on its sign, and span 0.19 eV (3% of ωB97M-V's).", "of_which_eV": {"zero-point": -0.05, "spin–orbit": 0.05}}, {"dissociative ionisation": "e⁻ + HfF(OH)3 → Hf(OH)3⁺ + F + 2 e⁻", "eV": {"ωB97M-V": 13.32, "PBE0-D3(BJ)": 13.17, "r²SCAN-D4": 13.34, "B2GP-PLYP-D3(BJ)": 13.34, "CCSD(T)": 13.38}, "agreement": "They agree on its sign, and span 0.21 eV (2% of ωB97M-V's).", "of_which_eV": {"zero-point": 0.02, "spin–orbit": 0.01}, "dissociation_energy_of_HfF(OH)3⁺_into_these_in_ωB97M-V_eV": 2.38}, {"dissociative ionisation": "e⁻ + HfF(OH)3 → Hf(OH)3 + F⁺ + 2 e⁻", "eV": {"ωB97M-V": 24.38, "PBE0-D3(BJ)": 24.19, "r²SCAN-D4": 24.41, "B2GP-PLYP-D3(BJ)": 24.29, "CCSD(T)": 24.26}, "agreement": "They agree on its sign, and span 0.22 eV (1% of ωB97M-V's).", "of_which_eV": {"zero-point": -0.05, "spin–orbit": 0.05}, "dissociation_energy_of_HfF(OH)3⁺_into_these_in_ωB97M-V_eV": 13.44}, {"dissociative attachment": "e⁻ + HfF(OH)3 → Hf(OH)3⁻ + F", "eV": {"ωB97M-V": 6.51, "PBE0-D3(BJ)": 6.34, "r²SCAN-D4": 6.55, "B2GP-PLYP-D3(BJ)": 6.46, "CCSD(T)": 6.39}, "agreement": "They agree on its sign, and span 0.21 eV (3% of ωB97M-V's).", "of_which_eV": {"zero-point": -0.11, "spin–orbit": 0.07}}, {"dissociative attachment": "e⁻ + HfF(OH)3 → Hf(OH)3 + F⁻", "eV": {"ωB97M-V": 3.61, "PBE0-D3(BJ)": 3.54, "r²SCAN-D4": 3.6, "B2GP-PLYP-D3(BJ)": 3.57, "CCSD(T)": 3.59}, "agreement": "They agree on its sign, and span 0.07 eV (2% of ωB97M-V's).", "of_which_eV": {"zero-point": -0.05, "spin–orbit": 0.05}}, {"ion pair": "e⁻ + HfF(OH)3 → Hf(OH)3⁺ + F⁻ + e⁻", "eV": {"ωB97M-V": 9.99, "PBE0-D3(BJ)": 9.95, "r²SCAN-D4": 10.06, "B2GP-PLYP-D3(BJ)": 9.98, "CCSD(T)": 10.04}, "agreement": "They agree on its sign, and span 0.11 eV (1% of ωB97M-V's).", "of_which_eV": {"zero-point": 0.02, "spin–orbit": 0.01}}]}, {"parts": [{"species": "HfF(OH)2", "name": "fluorodihydroxohafnium", "spins": {"HfF(OH)2": "doublet", "HfF(OH)2⁺": "singlet", "HfF(OH)2⁻": "singlet"}, "in_ωB97M-V_eV": {"adiabatic ionisation energy": 6.87, "adiabatic electron affinity": 0.68}}, {"species": "OH", "name": "hydroxyl radical", "spins": {"OH": "doublet", "OH⁺": "triplet", "OH⁻": "singlet"}, "in_ωB97M-V_eV": {"adiabatic ionisation energy": 12.98, "adiabatic electron affinity": 1.7}}], "thresholds": [{"bond dissociation energy at 0 K": "HfF(OH)3 → HfF(OH)2 + OH", "eV": {"ωB97M-V": 5.72, "PBE0-D3(BJ)": 5.52, "r²SCAN-D4": 5.55, "B2GP-PLYP-D3(BJ)": 5.71, "CCSD(T)": 5.72}, "agreement": "They agree on its sign, and span 0.20 eV (3% of ωB97M-V's).", "of_which_eV": {"zero-point": -0.1, "spin–orbit": 0.06}}, {"dissociative ionisation": "e⁻ + HfF(OH)3 → HfF(OH)2⁺ + OH + 2 e⁻", "eV": {"ωB97M-V": 12.58, "PBE0-D3(BJ)": 12.43, "r²SCAN-D4": 12.49, "B2GP-PLYP-D3(BJ)": 12.62, "CCSD(T)": 12.64}, "agreement": "They agree on its sign, and span 0.21 eV (2% of ωB97M-V's).", "of_which_eV": {"zero-point": -0.05, "spin–orbit": 0.02}, "dissociation_energy_of_HfF(OH)3⁺_into_these_in_ωB97M-V_eV": 1.64}, {"dissociative ionisation": "e⁻ + HfF(OH)3 → HfF(OH)2 + OH⁺ + 2 e⁻", "eV": {"ωB97M-V": 18.69, "PBE0-D3(BJ)": 18.48, "r²SCAN-D4": 18.55, "B2GP-PLYP-D3(BJ)": 18.64, "CCSD(T)": 18.64}, "agreement": "They agree on its sign, and span 0.21 eV (1% of ωB97M-V's).", "of_which_eV": {"zero-point": -0.14, "spin–orbit": 0.06}, "dissociation_energy_of_HfF(OH)3⁺_into_these_in_ωB97M-V_eV": 7.75}, {"dissociative attachment": "e⁻ + HfF(OH)3 → HfF(OH)2⁻ + OH", "eV": {"ωB97M-V": 5.04, "PBE0-D3(BJ)": 4.89, "r²SCAN-D4": 5.01, "B2GP-PLYP-D3(BJ)": 5.02, "CCSD(T)": 4.94}, "agreement": "They agree on its sign, and span 0.15 eV (3% of ωB97M-V's).", "of_which_eV": {"zero-point": -0.14, "spin–orbit": 0.08}}, {"dissociative attachment": "e⁻ + HfF(OH)3 → HfF(OH)2 + OH⁻", "eV": {"ωB97M-V": 4.01, "PBE0-D3(BJ)": 3.94, "r²SCAN-D4": 3.94, "B2GP-PLYP-D3(BJ)": 3.97, "CCSD(T)": 3.94}, "agreement": "They agree on its sign, and span 0.07 eV (2% of ωB97M-V's).", "of_which_eV": {"zero-point": -0.09, "spin–orbit": 0.06}}, {"ion pair": "e⁻ + HfF(OH)3 → HfF(OH)2⁺ + OH⁻ + e⁻", "eV": {"ωB97M-V": 10.88, "PBE0-D3(BJ)": 10.85, "r²SCAN-D4": 10.88, "B2GP-PLYP-D3(BJ)": 10.89, "CCSD(T)": 10.86}, "agreement": "They agree on its sign, and span 0.04 eV (0% of ωB97M-V's).", "of_which_eV": {"zero-point": -0.04, "spin–orbit": 0.02}}]}], "notes": ["In ωB97M-V the lowest dissociative ionisation here is e⁻ + HfF(OH)3 → HfF(OH)2⁺ + OH + 2 e⁻, at 12.58 eV. It's the lowest in the other methods too.", "In ωB97M-V the lowest dissociative attachment here is e⁻ + HfF(OH)3 → Hf(OH)3 + F⁻, at 3.61 eV. It's the lowest in the other methods too."]}, "structures": [{"species": "HfF(OH)3", "spin": "singlet", "in_ωB97X-D3(BJ)": {"parts": [{"part": "Hf", "count": 1, "Hirshfeld_charge_e": 0.92}, {"part": "F", "count": 1, "distances_Å": {"Hf–F": 1.929}, "Hirshfeld_charge_e": -0.3}, {"part": "OH", "count": 3, "distances_Å": {"Hf–O": 1.927}, "Hirshfeld_charge_e": -0.21}], "angles_degrees": {"F–Hf–O": [108], "O–Hf–O": [111]}, "zero_point_energy_eV": 1.046, "harmonic_wavenumbers_cm⁻¹": "115 145 160 163 172 175 194 200 238 241 256 615 681 681 719 4036 4037 4042", "atoms_Å": "Hf 0.000 0.000 0.000; F -0.132 -1.821 -0.622; O -0.189 1.167 -1.521; H -0.085 1.808 -2.216; O -1.412 0.310 1.274; H -2.187 0.591 1.747; O 1.725 0.238 0.828; H 2.445 0.404 1.426"}}, {"species": "HfF(OH)3⁺", "spin": "doublet", "⟨S²⟩_in_ωB97M-V": 0.77, "starts_relaxed": {"by the learned potential": 32, "by DFT": 9}, "in_ωB97X-D3(BJ)": {"parts": [{"part": "Hf", "count": 1, "Hirshfeld_charge_e": 1.19, "Hirshfeld_spin": -0.02}, {"part": "F", "count": 1, "distances_Å": {"Hf–F": 1.882}, "Hirshfeld_charge_e": -0.23, "Hirshfeld_spin": 0.0}, {"part": "OH", "count": 2, "distances_Å": {"Hf–O": 2.017}, "Hirshfeld_charge_e": 0.07, "Hirshfeld_spin": 0.5}, {"part": "OH", "count": 1, "distances_Å": {"Hf–O": 1.874}, "Hirshfeld_charge_e": -0.1, "Hirshfeld_spin": 0.0}], "angles_degrees": {"F–Hf–O": [113, 118], "O–Hf–O": [68, 113, 118]}, "zero_point_energy_eV": 1.088, "harmonic_wavenumbers_cm⁻¹": "82 130 136 160 233 260 363 419 433 495 552 617 655 690 783 3793 3811 3934", "atoms_Å": "Hf 0.000 0.000 0.000; F -0.517 -1.536 -0.956; O 0.402 1.576 -1.193; H 0.621 2.517 -1.115; O -0.864 0.340 1.628; H -1.344 0.429 2.453; O 1.968 0.479 0.039; H 2.746 0.411 -0.536"}}], "run_times": ["ωB97X-D3(BJ) relaxations of a neutral species, with its vibrations, and its single points in four functionals and with spin–orbit coupling, and its ions at that structure, its Hartree–Fock orbitals and its dipole in small fields, in PySCF (8 atoms): 398 s on 8 vCPUs (AMD EPYC).", "CCSD(T) in a quadruple-zeta basis, in PySCF, 15 runs (6 to 8 atoms): 89 to 1,709 s each on 16 vCPUs (AMD EPYC, Intel Xeon).", "search over the ions' shapes, conformers and spins, with the learned potential OrbMol-v2, 3 runs (6 to 8 atoms): 44 to 49 s each on 4 vCPUs (AMD EPYC).", "ωB97X-D3(BJ) relaxations of a cation, with its vibrations, and its single points in four functionals and with spin–orbit coupling, in PySCF (8 atoms): 531 s on 8 vCPUs (Intel Xeon).", "ωB97X-D3(BJ) relaxations of an anion, in PySCF (8 atoms): 948 s on 8 vCPUs (AMD EPYC).", "ωB97X-D3(BJ) relaxations of a neutral species, with its vibrations, and its single points in four functionals and with spin–orbit coupling, and its ions at that structure, its Hartree–Fock orbitals and its dipole in small fields, in PySCF, 4 runs (1 to 7 atoms): 14 to 552 s each on 4 vCPUs (AMD EPYC, Intel Xeon).", "ωB97X-D3(BJ) relaxations of a cation, with its vibrations, and its single points in four functionals and with spin–orbit coupling, in PySCF, 4 runs (1 to 7 atoms): 10 to 443 s each on 4 vCPUs (AMD EPYC, Intel Xeon).", "ωB97X-D3(BJ) relaxations of an anion, with its vibrations, and its single points in four functionals and with spin–orbit coupling, in PySCF, 4 runs (1 to 7 atoms): 13 to 817 s each on 4 vCPUs (AMD EPYC).", "CCSD(T) in a quadruple-zeta basis, in PySCF, 6 runs (1 to 2 atoms): 7 to 8 s each on 4 vCPUs (AMD EPYC)."]}